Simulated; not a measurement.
{"formula": "AuSbF6", "space_group": "P-1", "property": "Mössbauer parameters", "of": {"nucleus": "121Sb"}, "method": {"name": "r²SCAN", "program": "dft", "known_error": "In our tests its isomer shifts missed 16 measured ones by 0.5 mm/s on average, and its quadrupole couplings missed 83 measured ones of various elements, three of them Sb's, by 10% in the median."}, "notes": ["The parameters are for atoms at rest. Velocities are for the γ ray of 37.13 keV. The coupling is eQVzz, for the ground level's tabulated quadrupole moment Q of −543 mb (Stone, IAEA, INDC(NDS)-0833, 2021).", "The isomer shift is against InSb, from the density at the nucleus by a straight line that is fitted to the measured shifts of 16 sites. In our tests that line put InSb itself at +0.47 mm/s, and not at zero. How well it ranks similar crystals hasn't been tested.", "Spin–orbit coupling is left out, which can move the gradients at and beside Au and Sb. In our tests it moved some heavy elements' by next to nothing, and Bi's in Bi₂Se₃ by over half.", "The remaining notes are on the crystal's structure and ground state.", "In our tests on compounds of Rh, Ir, Pd, Pt or Au with oxygen or a halogen, the gap in r²SCAN was typically 30 to 50% narrower than HSE06's, which may itself be too wide.", "With spin–orbit coupling a gap in r²SCAN is usually too narrow, so it needn't be nearer the real one than the gap without."], "caution": "The crystal's structure or ground state is in some doubt; see the notes after the results.", "structure": {"cell": {"a": 5.045, "b": 4.987, "c": 6.756, "alpha": 60.6, "beta": 76.05, "gamma": 62.41}, "sites": [["Au", "1a", 0, 0, 0], ["Sb", "1f", 0.5, 0, 0.5], ["F", "2i", 0.2156, 0.1073, 0.3084], ["F", "2i", 0.1811, 0.2103, 0.6747], ["F", "2i", 0.5232, 0.4157, 0.3031]], "relaxed_in": "r²SCAN", "starting_structure": "a calculated one, made by putting other elements into a structure from the Materials Project or the Crystallography Open Database and relaxing it with the learned potential PET-OMat"}, "values": {"sites": {"Sb": {"isomer_shift_mm_per_s": 9.48, "quadrupole_coupling_mm_per_s": -7.06, "Vzz_1e21_V_per_m2": 16.1, "asymmetry": 0.1, "Vzz_axis": "towards a neighbouring F"}}}, "ground_state": {"method": "r²SCAN", "program": "dft", "energy_above_hull_meV_per_atom": 50, "magnetic_order": "none"}, "notes_on_the_results": {"notes": ["By Löwdin's projections, Sb's valence shell holds 0.89 s and 1.45 p electrons, of which the p orbital along the axis of Vzz holds 0.48 electrons, and the two across it 0.48 each on average. These counts move charge from anions to cations, so they compare only between sites with like neighbours, and to about 0.03 electron. In our tests an imbalance of under 0.2 electron followed the gradient poorly. In a few test crystals an s electron was worth about −19 mm/s of shift, and a p electron +1.", "The remaining notes are on the crystal's structure and ground state.", "The crystal's relaxation moved far from the starting structure."]}, "run_times": {"this_property": ["r²SCAN single point with electric field gradients (8 atoms, 320 k-points): 6 s on 16 vCPUs (AMD EPYC).", "r²SCAN single point (8 atoms, 320 k-points): 9 s on 16 vCPUs (AMD EPYC).", "Together these used 4.0 vCPU-minutes."]}}